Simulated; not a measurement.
{"series": "Pb on Cd's site in different crystals", "what_changes": "the host, in order of its band gap", "about": "These values are gathered from the members' own records, and the series may have further members that aren't given here. A pair of members is compared in the methods that have both. The methods disagree on it if two put it in opposite orders, each by more than any stated margin, and it's otherwise too close to tell if one is within that margin. Signs are counted likewise. A percentage is null where the mean size is within the margin. Agreement between methods doesn't show that they're right.", "quantities": [{"quantity": "the donor level, at which it stops being positive, in eV below the conduction-band bottom", "methods_and_checks": ["Each member is one guest atom in a supercell at one k-point, corrected for the cell's size, and usually by a larger cell in r²SCAN, which in narrow gaps has four. With VASP its structures were searched for in PBEsol and relaxed in r²SCAN, with rVV10 where that is named. The hybrids HSE06 and DD-RSH-CAM, in our DFT code, start mainly from those and from each other's, and r²SCAN's levels are set against HSE06's band edges, so the three aren't independent. Spin–orbit coupling is left out. Where an element has several sites, members may be on different ones. A value that isn't settled is left out, and the members' own records have further doubts. On 104 measured levels r²SCAN was 14% of the gap off on average, which passed our mark. It missed on 3d metals on a site and in Ge. On 105 measured levels HSE06 was 13% of the gap off on average, which passed our mark. It missed on 3d metals on a site, on interstitials and in Ge. On 98 measured levels DD-RSH-CAM was 16% of the gap off on average, which passed our mark. It missed on 3d metals on a site, on interstitials, in Ge, on single acceptors, on interstitial hydrogen and on 3d metals. The tests of the method as it's run here weren't blind: the calculation, and our rules for which values count, were refined after results on those cases had been seen, though nothing was fitted to them. In earlier blind tests against measurement, all three passed our mark on hydrogen and missed it on single donors, and r²SCAN passed it on 3d metals and missed it on single acceptors. A level in the gap is never negative, so the tally of signs says nothing here."], "members": [{"member": "CdSe (P6_3mc)", "r²SCAN+rVV10": 0.93, "HSE06": 0.91, "DD-RSH-CAM": 1.11}, {"member": "CdTe (F-43m)", "r²SCAN+rVV10": 1.04, "HSE06": 1.07, "DD-RSH-CAM": 1.24}, {"member": "CdS (F-43m)", "r²SCAN": 1.19, "HSE06": 1.22, "DD-RSH-CAM": 1.37}, {"member": "CdS (P6_3mc)", "r²SCAN+rVV10": 1.38, "HSE06": 1.38, "DD-RSH-CAM": 1.53}, {"member": "Mg3CdTe4 (P-43m)", "r²SCAN+rVV10": 1.92, "HSE06": 1.98, "DD-RSH-CAM": 2.25}], "agreement": {"margin": 0.05, "all methods": {"on_each_member's_sign": {"agree": 5, "disagree": 0}, "on_each_pair's_order": {"agree": 10, "disagree": 0}}, "DD-RSH-CAM against HSE06": {"on_each_member's_sign": {"agree": 5, "disagree": 0}, "on_each_pair's_order": {"agree": 10, "disagree": 0}, "mean_difference": 0.188, "mean_absolute_difference_as_percent_of_the_mean_size": 14.3, "mean_absolute_difference_in_changes_between_members_as_percent_of_their_mean_size": 11.8}, "r²SCAN+rVV10 against HSE06": {"on_each_member's_sign": {"agree": 4, "disagree": 0}, "on_each_pair's_order": {"agree": 6, "disagree": 0}, "mean_difference": -0.0175, "mean_absolute_difference_as_percent_of_the_mean_size": 2.1, "mean_absolute_difference_in_changes_between_members_as_percent_of_their_mean_size": 7.7}}}, {"quantity": "formation energy from the elements at 0 K, with the Fermi level in mid-gap, in eV", "methods_and_checks": ["The guest comes from its element at 0 K, and any atom that it replaces returns to its own, so no compound limits their chemical potentials. The Fermi level is in the middle of HSE06's gap, and each method has its own lowest charge there. The elements have r²SCAN's structures and magnetic orders in each method, but for weak moments and moves worth under 0.05 eV, and any change that r²SCAN found in a larger supercell is added in each. Unless it's noted otherwise, the r²SCAN and rev-vdW-DF2 values are VASP's, shifted by our DFT code's difference from it on single points in r²SCAN. The HSE06 value comes from the same code and supercells as its levels, with no dispersion forces. The rev-vdW-DF2 value comes from single points in VASP on r²SCAN's structures and spins, at each charge within 0.5 eV of the lowest in r²SCAN. HSE06's and rev-vdW-DF2's formation energies haven't been checked against measurements."], "members": [{"member": "CdSe (P6_3mc)", "r²SCAN+rVV10": 0.99, "HSE06": 1.16, "rev-vdW-DF2": 0.94}, {"member": "CdTe (F-43m)", "r²SCAN+rVV10": 1.02, "HSE06": 1.17, "rev-vdW-DF2": 0.96}, {"member": "CdS (F-43m)", "r²SCAN": 1.09, "HSE06": 1.21, "rev-vdW-DF2": 0.95}, {"member": "CdS (P6_3mc)", "r²SCAN+rVV10": 1.08, "HSE06": 1.25, "rev-vdW-DF2": 0.99}, {"member": "Mg3CdTe4 (P-43m)", "r²SCAN+rVV10": 0.95, "HSE06": 1.07, "rev-vdW-DF2": 0.91}], "agreement": {"margin": 0.1, "all methods": {"on_each_member's_sign": {"agree": 5, "disagree": 0}, "on_each_pair's_order": {"agree": 0, "disagree": 0, "too_close_to_tell": 10}}, "rev-vdW-DF2 against HSE06": {"on_each_member's_sign": {"agree": 5, "disagree": 0}, "on_each_pair's_order": {"agree": 0, "disagree": 0, "too_close_to_tell": 10}, "mean_difference": -0.222, "mean_absolute_difference_as_percent_of_the_mean_size": 18.9, "mean_absolute_difference_in_changes_between_members_as_percent_of_their_mean_size": null}, "r²SCAN+rVV10 against HSE06": {"on_each_member's_sign": {"agree": 4, "disagree": 0}, "on_each_pair's_order": {"agree": 1, "disagree": 0, "too_close_to_tell": 5}, "mean_difference": -0.152, "mean_absolute_difference_as_percent_of_the_mean_size": 13.1, "mean_absolute_difference_in_changes_between_members_as_percent_of_their_mean_size": null}}}]}